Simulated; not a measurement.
{"formula": "BiAl2S4", "space_group": "P4/nnc", "property": "surface energy and band edges", "of": {"face": "(1 0 1)", "termination": "half a plane of S, with half a plane of Al at 0.23 Å, half a plane of S at 0.46 Å, S at 1.64 Å, Al at 1.84 Å, S at 2.06 Å and Bi at 2.60 Å beneath it as cut"}, "method": {"name": "r²SCAN on a slab, with HSE06 for the band edges that are marked so", "program": "dft", "known_error": "In our tests on ten faces, ionisation energies were on average 0.4 eV off in HSE06 and 0.8 in r²SCAN, and up to 1.1 and 1.7 too low (MgO), and seven faces' affinities 0.3 and 0.4 eV off on average, and up to 0.9 and 1.2; the surface energy is untested."}, "notes": ["The band edges are the crystal's own, and leave out the face's states in the gap.", "The cut isn't flat, but goes round some atoms.", "The cut breaks 3.7 Al–S (2.26 to 2.27 Å) and 1.9 Bi–S (2.85 Å) bonds per nm², for the two new faces together.", "The slab is bare and stoichiometric. A learned potential (PET-OMat) chose its cut and starting positions, from which r²SCAN relaxed it, with its middle held. A reconstruction may have been missed.", "The remaining notes are on the crystal's structure and ground state.", "Without spin–orbit coupling, the gap in r²SCAN of a compound of Pb, Bi or Po can be far wider than the real one, as it is in PbTe and Bi₂Te₃.", "With spin–orbit coupling a gap in r²SCAN is usually too narrow, so it needn't be nearer the real one than the gap without."], "caution": "Some of these results are doubtful; see the notes after them.", "values": {"surface_energy_J_per_m2": 0.44, "ionisation_energy_eV": 6.86, "electron_affinity_eV": 3.89, "ionisation_energy_hse06_eV": 7.14, "electron_affinity_hse06_eV": 3.76, "gap_at_face_eV": 2.46, "filled_surface_states_above_valence_top_eV": 0.19, "empty_surface_states_below_conduction_bottom_eV": 0.32, "tensile_surface_stress_averaged_over_directions_N_per_m": -0.1, "outer_atoms_move_out_from_slab_middle_A": {"S": -0.21}}, "structure": {"origin_choice": 2, "cell": {"a": 7.621, "c": 11.944}, "sites": [["Bi", "4e", 0.25, 0.25, 0.1188], ["Al", "4c", 0.25, 0.75, 0.75], ["Al", "4d", 0.25, 0.75, 0], ["S", "16k", 0.0895, 0.5944, 0.6251]], "relaxed_in": "r²SCAN", "starting_structure": "a calculated one from the Materials Project", "slab": {"atoms": 84, "thickness_A": 19.3, "surface_cell": {"a": 7.62, "b": 14.17, "gamma": 90.0}}}, "ground_state": {"method": "r²SCAN", "program": "dft", "energy_above_hull_meV_per_atom": 0, "magnetic_order": "none"}, "notes_on_the_results": {"notes": ["Relaxing forms new Al–S bonds of 2.49 Å in place of severed ones.", "It moves Al atoms by up to 1.5 Å, so the values are of a face that has rearranged, and may no longer end as it was cut.", "The values leave out spin–orbit coupling, which takes the crystal's gap from 2.97 to 2.01 eV, and can move both band edges."]}, "run_times": {"this_property": ["The learned potential PET-OMat, first guess at the structure, which DFT may not use (28 atoms): 10 s on 4 vCPUs (AMD EPYC).", "The learned potential PET-OMat, screening and relaxations of candidate slabs, 4 runs: from 66 s (at most 128 atoms, 1 face) to 8.8 min (at most 128 atoms, 13 faces) on 16 vCPUs, summing to 19 min.", "r²SCAN relaxation in a fixed cell, 6 runs (cell with vacuum): from 36 s (56 atoms, 6 k-points, 6 steps) to 90 s (84 atoms, 6 k-points, 9 steps) on 16 vCPUs (AMD EPYC), summing to 5.9 min.", "r²SCAN single point, 9 runs (cell with vacuum): from 18 s (56 atoms, 2 k-points) to 45 s (84 atoms, 6 k-points) on 16 vCPUs (AMD EPYC), summing to 4.2 min.", "r²SCAN single point, 3 runs (28 atoms): from 26 s (24 k-points) to 29 s (20 k-points) on 4 vCPUs (AMD EPYC), summing to 82 s.", "r²SCAN single point with band energies, 3 runs (84 atoms, cell with vacuum): from 73 s (4 k-points, bands at 14 k-points) to 82 s (6 k-points, bands at 17 k-points) on 16 vCPUs (AMD EPYC), summing to 3.9 min.", "r²SCAN single point with band energies (28 atoms, 18 k-points, bands at 1 k-point): 17 s on 4 vCPUs (AMD EPYC).", "HSE06 single point with band energies (28 atoms, 18 k-points, bands at 4 k-points): 28 s on 32 vCPUs (AMD EPYC).", "HSE06 single point, 3 runs (56 atoms, cell with vacuum): from 18 min to 25 min (both of those: 4 k-points) on 16 vCPUs (AMD EPYC), summing to 64 min.", "Together these used 26 vCPU-hours.", "These runs were for 3 cuts of its faces together."]}}